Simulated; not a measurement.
{"formula": "Pr2O2Te", "space_group": "I4/mmm", "property": "point defect", "of": {"defect": "interstitial O"}, "method": {"name": "HSE06 supercell at one k-point, with the atoms held where r²SCAN left them after a search in PBEsol, and corrected for its size", "program": "VASP 6.6.1, with our DFT code for the band gap and the permittivities, and pydefect 0.10.1 for the correction"}, "notes": ["Charges from 0 to −2 were calculated, in a supercell of 60 atoms whose images lie 11.6 Å apart. There, at one mean-value k-point, away from Γ, VASP relaxed nine defect structures with PBEsol, and then, with r²SCAN, the best at each charge that the defect held. A relaxation stops, often at its first step in the second functional, once it is predicted to gain under 4 meV more in the first or 8 meV in the second, and that gain is counted. One that runs out of steps may have up to 50 meV left. The size correction (after Kumagai and Oba) uses a static permittivity of 14 to 23 by axis.", "Only its likeliest places were calculated, so a lower one may have been missed. Only the nearest neighbours are listed, so longer bonds may be left out.", "The remaining notes are on the crystal's structure and ground state.", "Pr is calculated as trivalent, with its 4f electrons held in the core, so their moment and levels are left out. Its PAW file is pslibrary's, regenerated with an added f projector that was set by agreement with VASP.", "Pr's filled 4f level can really lie above the anions' bands, and narrow the gap greatly.", "The gap in r²SCAN is usually too narrow, unless a real 4f level lies inside it.", "With spin–orbit coupling a gap in r²SCAN is usually too narrow, so it needn't be nearer the real one than the gap without.", "The ground state's values with spin–orbit coupling are our DFT code's without it, plus the changes that VASP finds in r²SCAN, since our DFT code can't add it with our PAW files that hold 4f electrons in the core."], "caution": "Some of these results are doubtful; see the notes after them.", "values": {"host_band_gap_eV": 2.36, "stable_charges": [0, -2], "further_charges_may_be_stable": true, "transition_levels": [{"charges": "0/-2", "above_valence_band_eV": 1.21, "below_conduction_band_eV": 1.15}]}, "structure": {"cell": {"a": 4.097, "c": 13.063}, "sites": [["Pr", "4e", 0, 0, 0.3406], ["O", "4d", 0, 0.5, 0.25], ["Te", "2a", 0, 0, 0]], "relaxed_in": "r²SCAN", "starting_structure": "a measured one from the Crystallography Open Database"}, "ground_state": {"method": "r²SCAN", "program": "our DFT code", "energy_above_hull_meV_per_atom": 0, "magnetic_order_without_4f_moments": "none"}, "notes_on_the_results": {"notes": ["VASP then ran HSE06 on four of the defect's structures and on the perfect cell, with the atoms held. Those are the states that were stable in r²SCAN or might become so, and the hybrid hasn't tested any other charge. The valence-band top is the perfect cell's highest level, moved by r²SCAN's step from its k-point to the true top, and the gap of 2.4 eV is HSE06's by our DFT code. These values leave out spin–orbit coupling, which narrows the ground state's gap by 0.12 eV. The 4f electrons of Pr are held in the core, so any band edge, level or trapping that they would bring is left out.", "As the Fermi level rises through the gap, the defect's charge goes from 0 to −2. (0/−2) lies 1.21 eV above the valence-band top and 1.15 eV below the conduction-band bottom. It takes more than one electron at once (negative U), and there the charge −1 lies 0.36 eV higher. No positive state was found to be stable in the gap.", "Counting from the valence-band top, the study from r²SCAN's energies, in the same gap, has (0/−2) at 1.33 eV.", "At a charge of −2, it has 2 Pr at 2.11 Å. At a charge of 0, it has 1 Te at 2.04 Å and 2 Pr at 2.44 Å.", "At a charge of −2, HSE06 leaves a force of 0.7 eV/Å, net of any in the perfect cell, on an atom, so that state might gain up to some tenths of an eV by relaxing.", "A real Pr ion may take a hole itself, and turn tetravalent, so a state or level that has holes on other atoms may not be real. No run was made at a positive charge, since the search stops where PBEsol shows no level of the defect's own for more holes, so such a state isn't ruled out.", "The remaining notes are on the crystal's structure and ground state.", "The ground state's band edges weren't searched for again with spin–orbit coupling, so its gap with that may be too wide."], "on_the_method": {"known_error": "This sort of defect wasn't checked systematically, but donors' levels deeper than 0.1 eV were 0.3 eV from measured ones on average, and anion vacancies' 0.5 eV."}}, "run_times": {"this_property": ["Our DFT code, r²SCAN single point (5 atoms, 100 k-points): 9 s on 4 vCPUs (Intel Xeon).", "Our DFT code, HSE06 single point with band energies (5 atoms, 147 k-points, bands at 4 k-points): 44 s on 16 vCPUs (AMD EPYC).", "Our DFT code, r²SCAN single point with band energies (5 atoms, 147 k-points, bands at 4 k-points): 11 s on 4 vCPUs (Intel Xeon).", "Our DFT code, r²SCAN DFPT Γ-point phonons, permittivity and Born charges with their ground state (5 atoms, 147 k-points, 256-point k-mesh for the field's response in a reduced basis, 1,872-point k-mesh for the sum of the electric susceptibility): 3.2 min on 4 vCPUs (Intel Xeon).", "pydefect, finite-size charge corrections, 16 runs: 2 to 4 s each on 4 vCPUs (Intel Xeon), summing to 42 s.", "Its runs, timed or not, include those on the perfect crystal, and the semilocal search for the defect's structures."]}}